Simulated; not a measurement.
{"material": "amorphous Al₀.₅Ca₀.₅O₀.₇₆N₀.₃₃ on GaN", "family": "amorphous insulators on GaN and silicon carbide", "design": {"channel": "GaN", "host": "Ca", "guest": "Al", "share": 0.5, "nitrogen": 0.3}, "what": "one periodic stack of amorphous Al₀.₅Ca₀.₅O₀.₇₆N₀.₃₃ and GaN(0001), with two interfaces", "formula": "Al31Ca31Ga120H18N143O52", "method": "Quenched from the melt with the learned potential PET-MAD, and partly relaxed in r²SCAN with the channel's inner planes held. The barriers use this stack's line-up, HSE06 edges for the channel, and dielectric-dependent PBE0 edges for the vibrating glass. The channel is two mirrored halves, whose backs are capped with hydrogen and face each other across a gap.", "check_against_measurements": {"summary": "Barriers for holes were compared with 18 photoemission values from three groups, mostly of simple oxides on GaN. A change of insulator within one group's values was 0.63 eV off, against 1.03 eV for predicting no change, but among the metal oxides alone it was hardly better than predicting no change. Barriers for electrons failed the same check (1.6 eV off, no better than no change), and oxynitrides, the interface's own dipole and the other properties are unchecked.", "properties": {"barrier for holes": {"bar": "missed, with an error in a change of 0.63 eV, where 0.5 was allowed and predicting no change gives 1.03", "least_change_taken_as_resolved": "0.65 eV"}}, "failed": {"barrier for electrons": "an error in a change of 1.63 eV, against a bar of 0.50 and 1.60 for predicting no change"}}, "known_limit": "Against 12 measured cases on GaN and SiC, ten of this method's conduction edges were within about 0.8 eV, as often high as low. MgO's was about 3 eV too low, and that of an oxide of Al and Ti 1.5 eV too high. So a change in the barrier for electrons between insulators was no better than predicting none.", "caveats": ["By our own rule, a cell is partly crystallised if its cations' strongest Bragg peak is over half a perfect crystal's. Glassy ones have 0.15 to 0.4 of it, and some lie between.", "The hybrid's gaps of these glasses can miss those of real films by about 2 eV either way. Silica's is 9.9 eV against a measured 8.9 (Afanas'ev and Stesmans, 2000), and MgO's barriers on GaN are 2.3 eV for holes and 0.1 for electrons, against a measured 1.2 and 2.8 (Supardan and colleagues, 2019)."], "against_photoemission": "This very pair wasn't compared. In the check's Al₂O₃ on GaN, the insulator's conduction edge over the channel's valence edge is 0.13 eV above the median of 3 series of measurements (whose values span 0.8 eV), and the barrier for holes is within 0.1 eV of the median of 2 series of measurements (whose values span 0.8 eV). In the check's Al₀.₆₄Ti₀.₃₆O₁.₆₈ on GaN, the insulator's conduction edge over the channel's valence edge is 1.55 eV above one group's measured value, and the barrier for holes is 0.66 eV above one group's measured value. Nitrogen moves the valence edge, and this design may miss by another amount.", "quench_ps": 13.8, "partly_crystallised": false, "strongest_bragg_peak_of_the_cations": 0.206, "barriers_ev": {"electrons": 1.414, "holes": -0.215}, "r2scan_gap_at_one_k_point_ev": 1.019, "largest_force_left_ev_angstrom": 0.123, "structure_from_learned_potential": {"lattice_angstrom": [[9.567, 5.524, 0.0], [-9.567, 5.524, 0.0], [0.0, 0.0, 48.588]], "sites_fractional": [["Ga", 0.9977, 0.5006, 0.578], ["Ga", 0.178, 0.8435, 0.5817], ["Ga", 0.0044, 0.9983, 0.5805], ["Ga", 0.1695, 0.3315, 0.579], ["Ga", 0.3306, 0.6612, 0.578], ["Ga", 0.34, 0.172, 0.574], ["Ga", 0.5072, 0.5029, 0.5792], ["Ga", 0.6718, 0.836, 0.5755], ["Ga", 0.5033, 0.0038, 0.5749], ["Ga", 0.6677, 0.3317, 0.5766], ["Ga", 0.8367, 0.6695, 0.576], ["Ga", 0.8341, 0.1658, 0.5755], ["N", 0.167, 0.669, 0.5665], ["N", 0.3366, 0.0019, 0.5632], ["N", 0.1673, 0.1659, 0.564], ["N", 0.3365, 0.4995, 0.5647], ["N", 0.4987, 0.8312, 0.5651], ["N", 0.5074, 0.3398, 0.5635], ["N", 0.67, 0.6685, 0.5634], ["N", 0.84, 0.0012, 0.564], ["N", 0.669, 0.1689, 0.5626], ["N", 0.8336, 0.4999, 0.5642], ["N", 0.0072, 0.8339, 0.5656], ["N", 0.004, 0.3368, 0.5653], ["Ga", 0.1667, 0.6679, 0.5251], ["Ga", 0.3325, 0.9992, 0.5236], ["Ga", 0.1655, 0.1663, 0.5242], ["Ga", 0.3337, 0.4995, 0.5246], ["Ga", 0.4994, 0.8324, 0.524], ["Ga", 0.5014, 0.3351, 0.5236], ["Ga", 0.6665, 0.666, 0.5237], ["Ga", 0.8354, 0.0002, 0.524], ["Ga", 0.667, 0.1674, 0.5231], ["Ga", 0.8335, 0.4999, 0.5239], ["Ga", 0.002, 0.8345, 0.525], ["Ga", 0.0016, 0.3345, 0.5244], ["N", 0.0, 0.5, 0.5108], ["N", 0.1667, 0.8333, 0.5108], ["N", 0.0, 0.0, 0.5108], ["N", 0.1667, 0.3333, 0.5108], ["N", 0.3333, 0.6667, 0.5108], ["N", 0.3333, 0.1667, 0.5108], ["N", 0.5, 0.5, 0.5108], ["N", 0.6667, 0.8333, 0.5108], ["N", 0.5, 0.0, 0.5108], ["N", 0.6667, 0.3333, 0.5108], ["N", 0.8333, 0.6667, 0.5108], ["N", 0.8333, 0.1667, 0.5108], ["Ga", 0.0, 0.5, 0.4706], ["Ga", 0.1667, 0.8333, 0.4706], ["Ga", 0.0, 0.0, 0.4706], ["Ga", 0.1667, 0.3333, 0.4706], ["Ga", 0.3333, 0.6667, 0.4706], ["Ga", 0.3333, 0.1667, 0.4706], ["Ga", 0.5, 0.5, 0.4706], ["Ga", 0.6667, 0.8333, 0.4706], ["Ga", 0.5, 0.0, 0.4706], ["Ga", 0.6667, 0.3333, 0.4706], ["Ga", 0.8333, 0.6667, 0.4706], ["Ga", 0.8333, 0.1667, 0.4706], ["N", 0.1667, 0.6667, 0.4574], ["N", 0.3333, 1.0, 0.4574], ["N", 0.1667, 0.1667, 0.4574], ["N", 0.3333, 0.5, 0.4574], ["N", 0.5, 0.8333, 0.4574], ["N", 0.5, 0.3333, 0.4574], ["N", 0.6667, 0.6667, 0.4574], ["N", 0.8333, 1.0, 0.4574], ["N", 0.6667, 0.1667, 0.4574], ["N", 0.8333, 0.5, 0.4574], ["N", 0.0, 0.8333, 0.4574], ["N", 1.0, 0.3333, 0.4574], ["Ga", 0.1667, 0.6667, 0.4171], ["Ga", 0.3333, 1.0, 0.4171], ["Ga", 0.1667, 0.1667, 0.4171], ["Ga", 0.3333, 0.5, 0.4171], ["Ga", 0.5, 0.8333, 0.4171], ["Ga", 0.5, 0.3333, 0.4171], ["Ga", 0.6667, 0.6667, 0.4171], ["Ga", 0.8333, 1.0, 0.4171], ["Ga", 0.6667, 0.1667, 0.4171], ["Ga", 0.8333, 0.5, 0.4171], ["Ga", 0.0, 0.8333, 0.4171], ["Ga", 1.0, 0.3333, 0.4171], ["N", 0.0, 0.5, 0.4039], ["N", 0.1667, 0.8333, 0.4039], ["N", 0.0, 0.0, 0.4039], ["N", 0.1667, 0.3333, 0.4039], ["N", 0.3333, 0.6667, 0.4039], ["N", 0.3333, 0.1667, 0.4039], ["N", 0.5, 0.5, 0.4039], ["N", 0.6667, 0.8333, 0.4039], ["N", 0.5, 0.0, 0.4039], ["N", 0.6667, 0.3333, 0.4039], ["N", 0.8333, 0.6667, 0.4039], ["N", 0.8333, 0.1667, 0.4039], ["Ga", 0.0, 0.5, 0.3637], ["Ga", 0.1667, 0.8333, 0.3637], ["Ga", 0.0, 0.0, 0.3637], ["Ga", 0.1667, 0.3333, 0.3637], ["Ga", 0.3333, 0.6667, 0.3637], ["Ga", 0.3333, 0.1667, 0.3637], ["Ga", 0.5, 0.5, 0.3637], ["Ga", 0.6667, 0.8333, 0.3637], ["Ga", 0.5, 0.0, 0.3637], ["Ga", 0.6667, 0.3333, 0.3637], ["Ga", 0.8333, 0.6667, 0.3637], ["Ga", 0.8333, 0.1667, 0.3637], ["N", 0.1667, 0.6667, 0.3505], ["N", 0.3333, 1.0, 0.3505], ["N", 0.1667, 0.1667, 0.3505], ["N", 0.3333, 0.5, 0.3505], ["N", 0.5, 0.8333, 0.3505], ["N", 0.5, 0.3333, 0.3505], ["N", 0.6667, 0.6667, 0.3505], ["N", 0.8333, 1.0, 0.3505], ["N", 0.6667, 0.1667, 0.3505], ["N", 0.8333, 0.5, 0.3505], ["N", 0.0, 0.8333, 0.3505], ["N", 1.0, 0.3333, 0.3505], ["H", 0.3333, 1.0, 0.3295], ["H", 0.1667, 0.1667, 0.3295], ["H", 0.3333, 0.5, 0.3295], ["H", 0.5, 0.8333, 0.3295], ["H", 0.6667, 0.6667, 0.3295], ["H", 0.6667, 0.1667, 0.3295], ["H", 0.8333, 0.5, 0.3295], ["H", 0.0, 0.8333, 0.3295], ["H", 1.0, 0.3333, 0.3295], ["Ga", 0.9977, 0.4938, 0.0084], ["Ga", 0.1706, 0.8333, 0.0009], ["Ga", 0.9985, 0.9937, 0.0014], ["Ga", 0.1604, 0.3222, 0.9986], ["Ga", 0.3263, 0.6547, 0.9975], ["Ga", 0.3338, 0.1636, 0.9987], ["Ga", 0.4987, 0.4925, 0.0019], ["Ga", 0.6648, 0.8267, 0.998], ["Ga", 0.5005, 0.9951, 0.9988], ["Ga", 0.6642, 0.3231, 0.0014], ["Ga", 0.8285, 0.6587, 0.9983], ["Ga", 0.8299, 0.158, 0.0001], ["N", 0.1649, 0.6637, 0.0133], ["N", 0.3333, 0.9981, 0.0135], ["N", 0.165, 0.1609, 0.0136], ["N", 0.3283, 0.491, 0.0123], ["N", 0.4951, 0.8218, 0.0124], ["N", 0.4985, 0.3264, 0.0141], ["N", 0.6663, 0.661, 0.0128], ["N", 0.8307, 0.9916, 0.0134], ["N", 0.6669, 0.1599, 0.0138], ["N", 0.8312, 0.4959, 0.0136], ["N", 0.9973, 0.824, 0.0119], ["N", 0.9977, 0.3269, 0.0136], ["Ga", 0.1693, 0.6688, 0.0543], ["Ga", 0.3345, 0.001, 0.0534], ["Ga", 0.1673, 0.1663, 0.0534], ["Ga", 0.3325, 0.4993, 0.0529], ["Ga", 0.4999, 0.832, 0.0524], ["Ga", 0.499, 0.3318, 0.0538], ["Ga", 0.6668, 0.667, 0.0532], ["Ga", 0.8324, 0.9981, 0.0534], ["Ga", 0.6663, 0.165, 0.0536], ["Ga", 0.831, 0.5, 0.0544], ["Ga", 0.9995, 0.832, 0.0532], ["Ga", 1.0, 0.3299, 0.0545], ["N", 0.0, 0.5, 0.0666], ["N", 0.1667, 0.8333, 0.0666], ["N", 0.0, 0.0, 0.0666], ["N", 0.1667, 0.3333, 0.0666], ["N", 0.3333, 0.6667, 0.0666], ["N", 0.3333, 0.1667, 0.0666], ["N", 0.5, 0.5, 0.0666], ["N", 0.6667, 0.8333, 0.0666], ["N", 0.5, 0.0, 0.0666], ["N", 0.6667, 0.3333, 0.0666], ["N", 0.8333, 0.6667, 0.0666], ["N", 0.8333, 0.1667, 0.0666], ["Ga", 0.0, 0.5, 0.1069], ["Ga", 0.1667, 0.8333, 0.1069], ["Ga", 0.0, 0.0, 0.1069], ["Ga", 0.1667, 0.3333, 0.1069], ["Ga", 0.3333, 0.6667, 0.1069], ["Ga", 0.3333, 0.1667, 0.1069], ["Ga", 0.5, 0.5, 0.1069], ["Ga", 0.6667, 0.8333, 0.1069], ["Ga", 0.5, 0.0, 0.1069], ["Ga", 0.6667, 0.3333, 0.1069], ["Ga", 0.8333, 0.6667, 0.1069], ["Ga", 0.8333, 0.1667, 0.1069], ["N", 0.1667, 0.6667, 0.1201], ["N", 0.3333, 1.0, 0.1201], ["N", 0.1667, 0.1667, 0.1201], ["N", 0.3333, 0.5, 0.1201], ["N", 0.5, 0.8333, 0.1201], ["N", 0.5, 0.3333, 0.1201], ["N", 0.6667, 0.6667, 0.1201], ["N", 0.8333, 1.0, 0.1201], ["N", 0.6667, 0.1667, 0.1201], ["N", 0.8333, 0.5, 0.1201], ["N", 0.0, 0.8333, 0.1201], ["N", 1.0, 0.3333, 0.1201], ["Ga", 0.1667, 0.6667, 0.1604], ["Ga", 0.3333, 1.0, 0.1604], ["Ga", 0.1667, 0.1667, 0.1604], ["Ga", 0.3333, 0.5, 0.1604], ["Ga", 0.5, 0.8333, 0.1604], ["Ga", 0.5, 0.3333, 0.1604], ["Ga", 0.6667, 0.6667, 0.1604], ["Ga", 0.8333, 1.0, 0.1604], ["Ga", 0.6667, 0.1667, 0.1604], ["Ga", 0.8333, 0.5, 0.1604], ["Ga", 0.0, 0.8333, 0.1604], ["Ga", 1.0, 0.3333, 0.1604], ["N", 0.0, 0.5, 0.1735], ["N", 0.1667, 0.8333, 0.1735], ["N", 0.0, 0.0, 0.1735], ["N", 0.1667, 0.3333, 0.1735], ["N", 0.3333, 0.6667, 0.1735], ["N", 0.3333, 0.1667, 0.1735], ["N", 0.5, 0.5, 0.1735], ["N", 0.6667, 0.8333, 0.1735], ["N", 0.5, 0.0, 0.1735], ["N", 0.6667, 0.3333, 0.1735], ["N", 0.8333, 0.6667, 0.1735], ["N", 0.8333, 0.1667, 0.1735], ["Ga", 0.0, 0.5, 0.2138], ["Ga", 0.1667, 0.8333, 0.2138], ["Ga", 0.0, 0.0, 0.2138], ["Ga", 0.1667, 0.3333, 0.2138], ["Ga", 0.3333, 0.6667, 0.2138], ["Ga", 0.3333, 0.1667, 0.2138], ["Ga", 0.5, 0.5, 0.2138], ["Ga", 0.6667, 0.8333, 0.2138], ["Ga", 0.5, 0.0, 0.2138], ["Ga", 0.6667, 0.3333, 0.2138], ["Ga", 0.8333, 0.6667, 0.2138], ["Ga", 0.8333, 0.1667, 0.2138], ["N", 0.1667, 0.6667, 0.227], ["N", 0.3333, 1.0, 0.227], ["N", 0.1667, 0.1667, 0.227], ["N", 0.3333, 0.5, 0.227], ["N", 0.5, 0.8333, 0.227], ["N", 0.5, 0.3333, 0.227], ["N", 0.6667, 0.6667, 0.227], ["N", 0.8333, 1.0, 0.227], ["N", 0.6667, 0.1667, 0.227], ["N", 0.8333, 0.5, 0.227], ["N", 0.0, 0.8333, 0.227], ["N", 1.0, 0.3333, 0.227], ["H", 0.3333, 1.0, 0.248], ["H", 0.1667, 0.1667, 0.248], ["H", 0.3333, 0.5, 0.248], ["H", 0.5, 0.8333, 0.248], ["H", 0.6667, 0.6667, 0.248], ["H", 0.6667, 0.1667, 0.248], ["H", 0.8333, 0.5, 0.248], ["H", 0.0, 0.8333, 0.248], ["H", 1.0, 0.3333, 0.248], ["Ca", 0.9492, 0.9492, 0.7505], ["N", 0.1507, 0.3049, 0.9591], ["O", 0.3918, 0.7283, 0.7431], ["Ca", 0.6108, 0.8653, 0.7555], ["Ca", 0.4956, 0.8327, 0.6343], ["N", 0.7187, 0.7603, 0.6641], ["O", 0.2682, 0.6844, 0.8713], ["Al", 0.6731, 0.6793, 0.629], ["N", 0.8186, 0.0784, 0.8198], ["Ca", 0.2285, 0.7296, 0.8281], ["O", 0.1589, 0.5971, 0.7902], ["Al", 0.6061, 0.6956, 0.867], ["Al", 0.6573, 0.4697, 0.9477], ["O", 0.7572, 0.5262, 0.8104], ["O", 0.0609, 0.7715, 0.8385], ["N", 0.1845, 0.3292, 0.6184], ["Al", 0.4923, 0.0931, 0.7879], ["O", 0.9437, 0.6653, 0.9005], ["O", 0.1038, 0.8819, 0.7689], ["Al", 0.288, 0.5431, 0.7945], ["N", 0.2185, 0.8759, 0.6204], ["Al", 0.0656, 0.8311, 0.7066], ["Al", 0.3434, 0.4916, 0.6278], ["Ca", 0.1157, 0.9582, 0.8132], ["O", 0.6759, 0.8293, 0.6136], ["O", 0.8712, 0.7483, 0.7132], ["Al", 0.1522, 0.2847, 0.7774], ["N", 0.5144, 0.5193, 0.6183], ["Al", 0.2102, 0.1476, 0.6903], ["Ca", 0.8541, 0.6284, 0.8527], ["O", 0.8345, 0.3305, 0.7961], ["O", 0.111, 0.7121, 0.7221], ["Ca", 0.9711, 0.3108, 0.834], ["N", 0.4984, 0.9886, 0.9612], ["O", 0.4907, 0.8195, 0.6808], ["O", 0.4367, 0.8326, 0.9167], ["Al", 0.6291, 0.7882, 0.6933], ["Ca", 0.8873, 0.4842, 0.7028], ["Al", 0.1838, 0.4627, 0.9385], ["Ca", 0.9161, 0.5479, 0.7781], ["Al", 0.3544, 0.828, 0.9487], ["O", 0.8157, 0.6272, 0.9595], ["O", 0.7425, 0.7587, 0.7644], ["N", 0.2575, 0.1025, 0.849], ["Ca", 0.0237, 0.6355, 0.9399], ["Al", 0.3979, 0.0666, 0.8383], ["N", 0.4778, 0.5076, 0.8598], ["Al", 0.7222, 0.3555, 0.8206], ["Al", 0.9851, 0.1328, 0.9469], ["O", 0.7261, 0.9413, 0.7151], ["Al", 0.3916, 0.5683, 0.7409], ["N", 0.5599, 0.6204, 0.7181], ["N", 0.322, 0.4451, 0.7679], ["O", 0.4128, 0.1059, 0.7562], ["N", 0.3243, 0.1673, 0.9592], ["Ca", 0.6797, 0.9859, 0.9362], ["Al", 0.6667, 0.1631, 0.6321], ["Ca", 0.5122, 0.3374, 0.6508], ["Al", 0.8361, 0.6949, 0.675], ["Ca", 0.25, 0.7944, 0.7646], ["N", 0.6076, 0.3963, 0.9132], ["O", 0.9007, 0.0389, 0.9163], ["O", 0.4483, 0.6886, 0.8069], ["Ca", 0.2776, 0.69, 0.7021], ["N", 0.0286, 0.0069, 0.6191], ["Ca", 0.2458, 0.4709, 0.8734], ["N", 0.5389, 0.2198, 0.8175], ["Al", 0.432, 0.4754, 0.6964], ["O", 0.3567, 0.1863, 0.612], ["O", 0.1798, 0.1413, 0.7774], ["Ca", 0.9812, 0.3156, 0.6391], ["Ca", 0.4927, 0.6574, 0.9372], ["O", 0.3525, 0.4792, 0.6646], ["Al", 0.5135, 0.4732, 0.8958], ["O", 0.1895, 0.8481, 0.9601], ["O", 0.6817, 0.3281, 0.6168], ["Ca", 0.1795, 0.1648, 0.8871], ["Ca", 0.8428, 0.4224, 0.8966], ["Al", 0.3294, 0.3304, 0.9477], ["O", 0.3177, 0.6365, 0.6181], ["O", 0.8085, 0.1582, 0.6126], ["O", 0.5818, 0.8439, 0.8678], ["O", 0.5142, 0.025, 0.6132], ["O", 0.7428, 0.2581, 0.7158], ["O", 0.7595, 0.7696, 0.847], ["Al", 0.8148, 0.1633, 0.7876], ["Ca", 0.5736, 0.2997, 0.7306], ["O", 0.7624, 0.1411, 0.6611], ["Ca", 0.5736, 0.9229, 0.8227], ["O", 0.1808, 0.3721, 0.8121], ["O", 0.8498, 0.1459, 0.9632], ["O", 0.5005, 0.473, 0.963], ["O", 0.6713, 0.3352, 0.9641], ["Al", 0.7257, 0.6488, 0.7359], ["N", 0.0289, 0.7864, 0.6693], ["N", 0.7611, 0.5048, 0.6663], ["Ca", 0.855, 0.0132, 0.8614], ["O", 0.6351, 0.6695, 0.9028], ["O", 0.0179, 0.9956, 0.9624], ["O", 0.4037, 0.3055, 0.6985], ["O", 0.8225, 0.3948, 0.852], ["O", 0.0963, 0.4944, 0.6751], ["O", 0.2826, 0.4837, 0.7122], ["O", 0.1405, 0.9751, 0.9138], ["Al", 0.1929, 0.1712, 0.628], ["O", 0.6771, 0.8156, 0.9604], ["O", 0.0552, 0.2492, 0.869], ["O", 0.9652, 0.1961, 0.7642], ["N", 0.0809, 0.2127, 0.6834], ["O", 0.9636, 0.4991, 0.6174], ["O", 0.419, 0.9723, 0.8665], ["O", 0.8104, 0.6479, 0.6148], ["Ca", 0.1605, 0.8522, 0.8791], ["Al", 0.1797, 0.3976, 0.6827], ["Ca", 0.5966, 0.0626, 0.6918], ["Al", 0.1008, 0.9179, 0.6419], ["Al", 0.8091, 0.4984, 0.6306], ["Al", 0.1749, 0.0013, 0.9483], ["Ca", 0.5091, 0.1714, 0.9358], ["O", 0.0429, 0.4612, 0.9224], ["N", 0.2838, 0.6387, 0.9587], ["Al", 0.2309, 0.0501, 0.7537], ["Ca", 0.1327, 0.6645, 0.6417], ["Ca", 0.8576, 0.8066, 0.9246], ["Ca", 0.8934, 0.1738, 0.7136], ["Ca", 0.3702, 0.3148, 0.8258], ["Ca", 0.845, 0.997, 0.6438], ["O", 0.517, 0.1332, 0.6557], ["N", 0.1535, 0.0172, 0.719], ["O", 0.7496, 0.5072, 0.7432], ["N", 0.3626, 0.941, 0.8075], ["Al", 0.4267, 0.8309, 0.8808], ["N", 0.2436, 0.0915, 0.657], ["Al", 0.3669, 0.051, 0.6323], ["O", 0.6329, 0.06, 0.7765], ["N", 0.332, 0.4271, 0.916], ["Ca", 0.6471, 0.6506, 0.8063]]}, "structure_after_r2scan": {"lattice_angstrom": [[9.567, 5.524, 0.0], [-9.567, 5.524, 0.0], [0.0, 0.0, 48.588]], "sites_fractional": [["Ga", 0.9951, 0.5025, 0.5783], ["Ga", 0.1754, 0.8454, 0.5818], ["Ga", 0.0019, 0.0001, 0.5804], ["Ga", 0.1671, 0.333, 0.5787], ["Ga", 0.3284, 0.6628, 0.578], ["Ga", 0.3374, 0.1731, 0.5742], ["Ga", 0.5041, 0.5046, 0.5791], ["Ga", 0.6697, 0.8374, 0.5754], ["Ga", 0.5008, 0.0046, 0.575], ["Ga", 0.6656, 0.3331, 0.5768], ["Ga", 0.8337, 0.6708, 0.5759], ["Ga", 0.8314, 0.1672, 0.5757], ["N", 0.1648, 0.6705, 0.5664], ["N", 0.3346, 0.0034, 0.5632], ["N", 0.1657, 0.1675, 0.5639], ["N", 0.3342, 0.501, 0.5645], ["N", 0.4967, 0.8326, 0.565], ["N", 0.5055, 0.341, 0.5636], ["N", 0.6677, 0.6698, 0.5632], ["N", 0.8377, 0.0032, 0.5639], ["N", 0.6666, 0.1701, 0.5627], ["N", 0.8311, 0.5012, 0.5642], ["N", 0.0046, 0.8353, 0.5655], ["N", 0.0012, 0.3385, 0.5652], ["Ga", 0.1663, 0.6679, 0.5252], ["Ga", 0.3324, 0.9994, 0.5237], ["Ga", 0.1653, 0.1665, 0.5242], ["Ga", 0.3336, 0.4997, 0.5246], ["Ga", 0.4991, 0.8325, 0.5242], ["Ga", 0.5014, 0.3353, 0.5238], ["Ga", 0.6663, 0.6662, 0.5237], ["Ga", 0.8351, 0.0005, 0.5241], ["Ga", 0.6667, 0.1675, 0.5232], ["Ga", 0.8331, 0.5001, 0.524], ["Ga", 0.0018, 0.8346, 0.5251], ["Ga", 0.0012, 0.3347, 0.5246], ["N", 0.0, 0.5, 0.5108], ["N", 0.1667, 0.8333, 0.5108], ["N", 0.0, 0.0, 0.5108], ["N", 0.1667, 0.3333, 0.5108], ["N", 0.3333, 0.6667, 0.5108], ["N", 0.3333, 0.1667, 0.5108], ["N", 0.5, 0.5, 0.5108], ["N", 0.6667, 0.8333, 0.5108], ["N", 0.5, 0.0, 0.5108], ["N", 0.6667, 0.3333, 0.5108], ["N", 0.8333, 0.6667, 0.5108], ["N", 0.8333, 0.1667, 0.5108], ["Ga", 0.0, 0.5, 0.4706], ["Ga", 0.1667, 0.8333, 0.4706], ["Ga", 0.0, 0.0, 0.4706], ["Ga", 0.1667, 0.3333, 0.4706], ["Ga", 0.3333, 0.6667, 0.4706], ["Ga", 0.3333, 0.1667, 0.4706], ["Ga", 0.5, 0.5, 0.4706], ["Ga", 0.6667, 0.8333, 0.4706], ["Ga", 0.5, 0.0, 0.4706], ["Ga", 0.6667, 0.3333, 0.4706], ["Ga", 0.8333, 0.6667, 0.4706], ["Ga", 0.8333, 0.1667, 0.4706], ["N", 0.1667, 0.6667, 0.4574], ["N", 0.3333, 1.0, 0.4574], ["N", 0.1667, 0.1667, 0.4574], ["N", 0.3333, 0.5, 0.4574], ["N", 0.5, 0.8333, 0.4574], ["N", 0.5, 0.3333, 0.4574], ["N", 0.6667, 0.6667, 0.4574], ["N", 0.8333, 1.0, 0.4574], ["N", 0.6667, 0.1667, 0.4574], ["N", 0.8333, 0.5, 0.4574], ["N", 0.0, 0.8333, 0.4574], ["N", 1.0, 0.3333, 0.4574], ["Ga", 0.1667, 0.6667, 0.4171], ["Ga", 0.3333, 1.0, 0.4171], ["Ga", 0.1667, 0.1667, 0.4171], ["Ga", 0.3333, 0.5, 0.4171], ["Ga", 0.5, 0.8333, 0.4171], ["Ga", 0.5, 0.3333, 0.4171], ["Ga", 0.6667, 0.6667, 0.4171], ["Ga", 0.8333, 1.0, 0.4171], ["Ga", 0.6667, 0.1667, 0.4171], ["Ga", 0.8333, 0.5, 0.4171], ["Ga", 0.0, 0.8333, 0.4171], ["Ga", 1.0, 0.3333, 0.4171], ["N", 0.0, 0.5, 0.4039], ["N", 0.1667, 0.8333, 0.4039], ["N", 0.0, 0.0, 0.4039], ["N", 0.1667, 0.3333, 0.4039], ["N", 0.3333, 0.6667, 0.4039], ["N", 0.3333, 0.1667, 0.4039], ["N", 0.5, 0.5, 0.4039], ["N", 0.6667, 0.8333, 0.4039], ["N", 0.5, 0.0, 0.4039], ["N", 0.6667, 0.3333, 0.4039], ["N", 0.8333, 0.6667, 0.4039], ["N", 0.8333, 0.1667, 0.4039], ["Ga", 0.0, 0.5, 0.3637], ["Ga", 0.1667, 0.8333, 0.3637], ["Ga", 0.0, 0.0, 0.3637], ["Ga", 0.1667, 0.3333, 0.3637], ["Ga", 0.3333, 0.6667, 0.3637], ["Ga", 0.3333, 0.1667, 0.3637], ["Ga", 0.5, 0.5, 0.3637], ["Ga", 0.6667, 0.8333, 0.3637], ["Ga", 0.5, 0.0, 0.3637], ["Ga", 0.6667, 0.3333, 0.3637], ["Ga", 0.8333, 0.6667, 0.3637], ["Ga", 0.8333, 0.1667, 0.3637], ["N", 0.1667, 0.6667, 0.3505], ["N", 0.3333, 1.0, 0.3505], ["N", 0.1667, 0.1667, 0.3505], ["N", 0.3333, 0.5, 0.3505], ["N", 0.5, 0.8333, 0.3505], ["N", 0.5, 0.3333, 0.3505], ["N", 0.6667, 0.6667, 0.3505], ["N", 0.8333, 1.0, 0.3505], ["N", 0.6667, 0.1667, 0.3505], ["N", 0.8333, 0.5, 0.3505], ["N", 0.0, 0.8333, 0.3505], ["N", 1.0, 0.3333, 0.3505], ["H", 0.3333, 1.0, 0.3295], ["H", 0.1667, 0.1667, 0.3295], ["H", 0.3333, 0.5, 0.3295], ["H", 0.5, 0.8333, 0.3295], ["H", 0.6667, 0.6667, 0.3295], ["H", 0.6667, 0.1667, 0.3295], ["H", 0.8333, 0.5, 0.3295], ["H", 0.0, 0.8333, 0.3295], ["H", 1.0, 0.3333, 0.3295], ["Ga", 0.9995, 0.4972, 0.0082], ["Ga", 0.1716, 0.8363, 0.0008], ["Ga", 0.9996, 0.9973, 0.0016], ["Ga", 0.1624, 0.3261, 0.9986], ["Ga", 0.3276, 0.6587, 0.9976], ["Ga", 0.3355, 0.1677, 0.998], ["Ga", 0.5004, 0.4962, 0.0019], ["Ga", 0.6667, 0.8312, 0.9979], ["Ga", 0.502, 0.0003, 0.9983], ["Ga", 0.6652, 0.3261, 0.0003], ["Ga", 0.8295, 0.6619, 0.9979], ["Ga", 0.8314, 0.162, 0.0004], ["N", 0.1663, 0.6674, 0.0136], ["N", 0.3341, 0.0018, 0.0133], ["N", 0.1669, 0.1644, 0.0137], ["N", 0.3301, 0.4946, 0.0125], ["N", 0.4969, 0.8265, 0.0122], ["N", 0.5004, 0.3297, 0.0138], ["N", 0.6678, 0.6646, 0.0128], ["N", 0.8323, 0.9954, 0.0136], ["N", 0.6685, 0.1642, 0.0137], ["N", 0.8319, 0.4983, 0.0133], ["N", 0.9981, 0.8267, 0.0119], ["N", 0.9997, 0.3303, 0.0138], ["Ga", 0.1694, 0.6693, 0.0543], ["Ga", 0.3346, 0.0017, 0.0531], ["Ga", 0.1678, 0.1668, 0.0533], ["Ga", 0.3327, 0.4996, 0.0529], ["Ga", 0.5001, 0.8327, 0.0522], ["Ga", 0.4991, 0.3319, 0.0535], ["Ga", 0.667, 0.6674, 0.053], ["Ga", 0.8324, 0.9985, 0.0534], ["Ga", 0.6663, 0.1657, 0.0534], ["Ga", 0.8307, 0.5, 0.054], ["Ga", 0.9995, 0.8321, 0.053], ["Ga", 0.0001, 0.3304, 0.0543], ["N", 0.0, 0.5, 0.0666], ["N", 0.1667, 0.8333, 0.0666], ["N", 0.0, 0.0, 0.0666], ["N", 0.1667, 0.3333, 0.0666], ["N", 0.3333, 0.6667, 0.0666], ["N", 0.3333, 0.1667, 0.0666], ["N", 0.5, 0.5, 0.0666], ["N", 0.6667, 0.8333, 0.0666], ["N", 0.5, 0.0, 0.0666], ["N", 0.6667, 0.3333, 0.0666], ["N", 0.8333, 0.6667, 0.0666], ["N", 0.8333, 0.1667, 0.0666], ["Ga", 0.0, 0.5, 0.1069], ["Ga", 0.1667, 0.8333, 0.1069], ["Ga", 0.0, 0.0, 0.1069], ["Ga", 0.1667, 0.3333, 0.1069], ["Ga", 0.3333, 0.6667, 0.1069], ["Ga", 0.3333, 0.1667, 0.1069], ["Ga", 0.5, 0.5, 0.1069], ["Ga", 0.6667, 0.8333, 0.1069], ["Ga", 0.5, 0.0, 0.1069], ["Ga", 0.6667, 0.3333, 0.1069], ["Ga", 0.8333, 0.6667, 0.1069], ["Ga", 0.8333, 0.1667, 0.1069], ["N", 0.1667, 0.6667, 0.1201], ["N", 0.3333, 1.0, 0.1201], ["N", 0.1667, 0.1667, 0.1201], ["N", 0.3333, 0.5, 0.1201], ["N", 0.5, 0.8333, 0.1201], ["N", 0.5, 0.3333, 0.1201], ["N", 0.6667, 0.6667, 0.1201], ["N", 0.8333, 1.0, 0.1201], ["N", 0.6667, 0.1667, 0.1201], ["N", 0.8333, 0.5, 0.1201], ["N", 0.0, 0.8333, 0.1201], ["N", 1.0, 0.3333, 0.1201], ["Ga", 0.1667, 0.6667, 0.1604], ["Ga", 0.3333, 1.0, 0.1604], ["Ga", 0.1667, 0.1667, 0.1604], ["Ga", 0.3333, 0.5, 0.1604], ["Ga", 0.5, 0.8333, 0.1604], ["Ga", 0.5, 0.3333, 0.1604], ["Ga", 0.6667, 0.6667, 0.1604], ["Ga", 0.8333, 1.0, 0.1604], ["Ga", 0.6667, 0.1667, 0.1604], ["Ga", 0.8333, 0.5, 0.1604], ["Ga", 0.0, 0.8333, 0.1604], ["Ga", 1.0, 0.3333, 0.1604], ["N", 0.0, 0.5, 0.1735], ["N", 0.1667, 0.8333, 0.1735], ["N", 0.0, 0.0, 0.1735], ["N", 0.1667, 0.3333, 0.1735], ["N", 0.3333, 0.6667, 0.1735], ["N", 0.3333, 0.1667, 0.1735], ["N", 0.5, 0.5, 0.1735], ["N", 0.6667, 0.8333, 0.1735], ["N", 0.5, 0.0, 0.1735], ["N", 0.6667, 0.3333, 0.1735], ["N", 0.8333, 0.6667, 0.1735], ["N", 0.8333, 0.1667, 0.1735], ["Ga", 0.0, 0.5, 0.2138], ["Ga", 0.1667, 0.8333, 0.2138], ["Ga", 0.0, 0.0, 0.2138], ["Ga", 0.1667, 0.3333, 0.2138], ["Ga", 0.3333, 0.6667, 0.2138], ["Ga", 0.3333, 0.1667, 0.2138], ["Ga", 0.5, 0.5, 0.2138], ["Ga", 0.6667, 0.8333, 0.2138], ["Ga", 0.5, 0.0, 0.2138], ["Ga", 0.6667, 0.3333, 0.2138], ["Ga", 0.8333, 0.6667, 0.2138], ["Ga", 0.8333, 0.1667, 0.2138], ["N", 0.1667, 0.6667, 0.227], ["N", 0.3333, 1.0, 0.227], ["N", 0.1667, 0.1667, 0.227], ["N", 0.3333, 0.5, 0.227], ["N", 0.5, 0.8333, 0.227], ["N", 0.5, 0.3333, 0.227], ["N", 0.6667, 0.6667, 0.227], ["N", 0.8333, 1.0, 0.227], ["N", 0.6667, 0.1667, 0.227], ["N", 0.8333, 0.5, 0.227], ["N", 0.0, 0.8333, 0.227], ["N", 1.0, 0.3333, 0.227], ["H", 0.3333, 1.0, 0.248], ["H", 0.1667, 0.1667, 0.248], ["H", 0.3333, 0.5, 0.248], ["H", 0.5, 0.8333, 0.248], ["H", 0.6667, 0.6667, 0.248], ["H", 0.6667, 0.1667, 0.248], ["H", 0.8333, 0.5, 0.248], ["H", 0.0, 0.8333, 0.248], ["H", 1.0, 0.3333, 0.248], ["Ca", 0.9373, 0.958, 0.7534], ["N", 0.1522, 0.3113, 0.9593], ["O", 0.3825, 0.7366, 0.7428], ["Ca", 0.6003, 0.8758, 0.7561], ["Ca", 0.494, 0.8339, 0.6352], ["N", 0.7057, 0.7623, 0.6641], ["O", 0.2666, 0.7063, 0.8716], ["Al", 0.6675, 0.6813, 0.629], ["N", 0.8082, 0.0895, 0.8191], ["Ca", 0.2176, 0.7334, 0.8279], ["O", 0.1488, 0.6084, 0.7894], ["Al", 0.5994, 0.7077, 0.8673], ["Al", 0.6558, 0.4747, 0.9473], ["O", 0.748, 0.5393, 0.8108], ["O", 0.0527, 0.7785, 0.8388], ["N", 0.1798, 0.3324, 0.618], ["Al", 0.4782, 0.1025, 0.7898], ["O", 0.9386, 0.6719, 0.9002], ["O", 0.0928, 0.8886, 0.7693], ["Al", 0.2762, 0.552, 0.7939], ["N", 0.212, 0.8797, 0.6205], ["Al", 0.0535, 0.8391, 0.7073], ["Al", 0.3376, 0.4946, 0.6279], ["Ca", 0.1216, 0.9683, 0.8138], ["O", 0.674, 0.8321, 0.6133], ["O", 0.859, 0.7527, 0.7133], ["Al", 0.139, 0.2932, 0.7778], ["N", 0.5086, 0.5222, 0.6181], ["Al", 0.2001, 0.1537, 0.6903], ["Ca", 0.8452, 0.6399, 0.8529], ["O", 0.8225, 0.3432, 0.796], ["O", 0.101, 0.7215, 0.7226], ["Ca", 0.9601, 0.3221, 0.8338], ["N", 0.5, 0.9978, 0.9607], ["O", 0.4789, 0.8223, 0.6812], ["O", 0.4374, 0.8379, 0.9173], ["Al", 0.6176, 0.7927, 0.6939], ["Ca", 0.8782, 0.493, 0.704], ["Al", 0.1866, 0.4704, 0.9384], ["Ca", 0.9076, 0.5641, 0.7785], ["Al", 0.3555, 0.8352, 0.9491], ["O", 0.8154, 0.6312, 0.9592], ["O", 0.7293, 0.7648, 0.7647], ["N", 0.2483, 0.1105, 0.8515], ["Ca", 0.0266, 0.6455, 0.9385], ["Al", 0.3949, 0.0829, 0.8411], ["N", 0.4705, 0.5204, 0.8601], ["Al", 0.7116, 0.3685, 0.8208], ["Al", 0.9871, 0.14, 0.9477], ["O", 0.7136, 0.9477, 0.7151], ["Al", 0.3819, 0.5766, 0.7408], ["N", 0.5498, 0.6271, 0.7183], ["N", 0.3077, 0.452, 0.7675], ["O", 0.3963, 0.1092, 0.7579], ["N", 0.3252, 0.1744, 0.9584], ["Ca", 0.683, 0.9957, 0.9358], ["Al", 0.6599, 0.1638, 0.6321], ["Ca", 0.507, 0.341, 0.6518], ["Al", 0.8262, 0.7002, 0.6754], ["Ca", 0.243, 0.8067, 0.7643], ["N", 0.6015, 0.4052, 0.9128], ["O", 0.9085, 0.0517, 0.9165], ["O", 0.4357, 0.6981, 0.8064], ["Ca", 0.2651, 0.696, 0.7026], ["N", 0.0236, 0.0106, 0.6189], ["Ca", 0.238, 0.4864, 0.8746], ["N", 0.5276, 0.2335, 0.8186], ["Al", 0.4232, 0.4806, 0.6967], ["O", 0.3516, 0.188, 0.6119], ["O", 0.1618, 0.1467, 0.7777], ["Ca", 0.9745, 0.3168, 0.64], ["Ca", 0.4945, 0.6671, 0.9376], ["O", 0.3449, 0.4831, 0.6645], ["Al", 0.5071, 0.483, 0.8956], ["O", 0.1902, 0.8545, 0.9604], ["O", 0.6779, 0.3305, 0.6168], ["Ca", 0.1595, 0.1695, 0.8887], ["Ca", 0.8382, 0.4305, 0.8962], ["Al", 0.3316, 0.3389, 0.9474], ["O", 0.314, 0.6401, 0.6177], ["O", 0.8045, 0.1619, 0.6126], ["O", 0.5773, 0.8576, 0.8677], ["O", 0.5093, 0.0252, 0.6132], ["O", 0.7338, 0.2644, 0.7157], ["O", 0.7513, 0.7806, 0.8468], ["Al", 0.8017, 0.1755, 0.7874], ["Ca", 0.565, 0.3034, 0.7325], ["O", 0.7519, 0.1383, 0.661], ["Ca", 0.5632, 0.9325, 0.8226], ["O", 0.1684, 0.3831, 0.812], ["O", 0.8508, 0.1521, 0.9635], ["O", 0.5014, 0.4795, 0.9631], ["O", 0.6683, 0.3378, 0.963], ["Al", 0.7146, 0.6556, 0.7363], ["N", 0.0189, 0.7929, 0.6697], ["N", 0.7545, 0.5116, 0.666], ["Ca", 0.8465, 0.02, 0.8592], ["O", 0.6329, 0.6816, 0.9028], ["O", 0.0188, 0.0023, 0.963], ["O", 0.3963, 0.3113, 0.6987], ["O", 0.8137, 0.4071, 0.852], ["O", 0.0887, 0.5006, 0.675], ["O", 0.2745, 0.4912, 0.7119], ["O", 0.1331, 0.9767, 0.9146], ["Al", 0.1876, 0.1747, 0.628], ["O", 0.6805, 0.8254, 0.9605], ["O", 0.0484, 0.2654, 0.869], ["O", 0.9518, 0.2066, 0.7641], ["N", 0.0721, 0.219, 0.6821], ["O", 0.9593, 0.5034, 0.6173], ["O", 0.4263, 0.0003, 0.8706], ["O", 0.8038, 0.6494, 0.6144], ["Ca", 0.1588, 0.866, 0.8784], ["Al", 0.1721, 0.4045, 0.6828], ["Ca", 0.5879, 0.0669, 0.6921], ["Al", 0.094, 0.922, 0.6422], ["Al", 0.8033, 0.5018, 0.6306], ["Al", 0.1739, 0.0065, 0.9487], ["Ca", 0.5038, 0.175, 0.9328], ["O", 0.0474, 0.4713, 0.9218], ["N", 0.2848, 0.6457, 0.9591], ["Al", 0.2166, 0.0582, 0.7541], ["Ca", 0.1263, 0.6691, 0.6423], ["Ca", 0.8584, 0.8138, 0.9239], ["Ca", 0.885, 0.1791, 0.7138], ["Ca", 0.3583, 0.3241, 0.8278], ["Ca", 0.8409, 0.9992, 0.6446], ["O", 0.5109, 0.1364, 0.6554], ["N", 0.1406, 0.0256, 0.7193], ["O", 0.7395, 0.5143, 0.7434], ["N", 0.3531, 0.9524, 0.8107], ["Al", 0.4262, 0.8495, 0.8815], ["N", 0.237, 0.0957, 0.6572], ["Al", 0.3603, 0.0537, 0.6326], ["O", 0.6182, 0.071, 0.777], ["N", 0.3298, 0.4386, 0.9165], ["Ca", 0.6342, 0.6587, 0.8066]]}, "definitions": "The barrier for holes is the channel's valence edge less the insulator's, and that for electrons is the insulator's conduction edge less the channel's. By our own rule, the glass's valence edge passes over one filled level for every 20 anions, which in oxides usually puts it 0.2 to 0.7 eV under the highest, and with nitrogen can put it further. Its conduction edge passes over up to as many empty levels that are spread over fewer than ten atoms.", "run_times": ["r²SCAN and HSE06 on the channel's crystal (4 atoms): 11 s on 16 vCPUs (Intel Xeon).", "melt, quench and vibrations of the glass with PET-MAD, 6 runs (121 atoms): 930 to 2,177 s each on 4 vCPUs (AMD EPYC, Intel Xeon).", "r²SCAN relaxation of the glass in the DFT code, 6 runs (121 atoms): 100 to 358 s each on 16 vCPUs (AMD EPYC, Intel Xeon).", "levels of the glass in the DFT code, once with HSE06 and twice with dielectric-dependent PBE0, 6 runs (121 atoms): 218 to 533 s each on 16 vCPUs (AMD EPYC, Intel Xeon).", "melt and quench of the insulator on the channel with PET-MAD, 10 runs (305 atoms): 1,135 to 1,772 s each on 16 vCPUs (AMD EPYC, Intel Xeon).", "r²SCAN relaxation of the stack in the DFT code, 10 runs (395 atoms): 508 to 1,589 s each on 16 vCPUs (AMD EPYC, Intel Xeon)."]}